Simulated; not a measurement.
{"formula": "CuTiTeO6", "space_group": "C2/c", "property": "band gap and magnetic moments under pressure", "method": {"name": "r²SCAN, from cells of slightly less and more volume with the shape and atoms relaxed, at 0 K", "program": "dft", "known_error": "In our tests of r²SCAN on nine mostly stiff crystals without moments, the gap's dE/d ln V was on average 1.0 eV from the measured one and its dE/dP 7 meV per GPa, though a soft crystal's error per GPa can be many times that, and those tests say nothing of a magnet's slopes."}, "notes": ["The slopes leave out spin–orbit coupling, which can change them.", "The remaining notes are on the crystal's structure and ground state.", "r²SCAN can choose the wrong magnetic order, or give one to a crystal that really has none."], "caution": "Some of these results are doubtful; see the notes after them.", "values": {"gap_slope_with_pressure_meV_per_GPa": null, "gap_slope_with_log_volume_eV": null, "least_direct_gap_slope_with_log_volume_eV": 6.25, "log_moment_slope_with_log_volume": 0.03, "hydrostatic_bulk_modulus_GPa": 76.4}, "structure": {"cell": {"a": 4.936, "b": 9.146, "c": 9.034, "beta": 91.41}, "sites": [["Cu", "4a", 0, 0, 0], ["Ti", "4e", 0, 0.3042, 0.25], ["Te", "4e", 0, 0.6293, 0.25], ["O", "8f", 0.1605, 0.4719, 0.364], ["O", "8f", 0.1799, 0.144, 0.3711], ["O", "8f", 0.1852, 0.2237, 0.8612]], "relaxed_in": "r²SCAN", "starting_structure": "a calculated one from the Alexandria database"}, "ground_state": {"method": "r²SCAN", "program": "dft", "energy_above_hull_meV_per_atom": 67, "band_gap_eV": 1.4, "band_gap_with_spin_orbit_eV": 1.39, "magnetic_order": "antiferromagnetic"}, "notes_on_the_results": {"notes": ["With 2% less and more volume (steps of 0.02 in ln V), and the shape and atoms relaxed, in the same magnetic order, the pressure changes by +1.70 and −1.36 GPa, which is a bulk modulus of 76.4 GPa. Each 1% of volume changes a by −0.01%, b by 0.40% and c by 0.61%, and the angles too.", "The r²SCAN gap changes by −128 meV when squeezed and by +33 meV when stretched. Those make no single slope, as the top of the valence bands moves to another k-point when stretched. The squeezed side alone gives a dE/d ln V of 6.38 eV and the stretched side 1.67, and neither counts as a result.", "The least direct gap changes by −127 meV when squeezed and by +123 meV when stretched, so its dE/d ln V is 6.25 eV and its dE/dP is −81.8 meV per GPa.", "The integral of the spin density's size, which is 0.12 μB per atom, changes by −0.09% when squeezed and by +0.02% when stretched, so d ln m/d ln V is 0.03.", "The remaining notes are on the crystal's structure and ground state.", "The crystal's relaxation began in space group P-31c with 18 atoms in the primitive cell, and didn't keep that symmetry.", "The crystal lies 67 meV per atom above another structure of this formula, one from our own calculations in space group Pc.", "Without a U, the gap in r²SCAN of a compound with moments on an open d shell can be several times too narrow."]}, "run_times": {"this_property": ["r²SCAN relaxation in a fixed cell, 7 runs (36 atoms, 90 k-points, spin-polarised): from 64 s (3 steps) to 2.0 min (5 steps) on 16 vCPUs (AMD EPYC), summing to 11 min.", "r²SCAN single point with band energies, 3 runs (36 atoms, 90 k-points, spin-polarised): from 53 s (bands at 58 k-points) to 74 s (bands at 59 k-points) on 16 vCPUs (AMD EPYC), summing to 3.1 min.", "Together these used 3.9 vCPU-hours."]}}